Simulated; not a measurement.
{"formula": "GaAlF6", "space_group": "R-3", "property": "point defect", "of": {"defect": "V on Ga's site"}, "method": {"name": "r²SCAN supercell at one k-point, searched from several starting structures in PBEsol, relaxed in VASP, given its energies by single points in our DFT code, corrected for its size, and set against HSE06's band edges", "program": "VASP 6.6.1 for the supercells' structures, with our DFT code for their energies, our DFT code for the band edges and the permittivity, and pydefect 0.10.1 for the correction", "known_error": "Twenty-nine levels of Ti to Cu, nearly all in tetrahedral semiconductors, were 0.2 eV from measured ones on average, but both in gaps of over 3.5 eV were 0.8 too high; formation energies were 0.5 eV off for Schottky and Frenkel pairs, nearly all in halides, and a like calculation of neutral oxygen vacancies was 0.8 eV off. All those tests but the oxygen vacancies' had VASP's energies for the supercells, and not our DFT code's. The cells weren't relaxed again in our DFT code, which would usually change the energies only slightly. A capture's relaxation and emission peak are more sensitive to that."}, "notes": ["Charges from +2 to −2 were calculated, in a supercell of 64 atoms whose images lie 9.8 Å apart. There, at one mean-value k-point, away from Γ, VASP relaxed 23 defect structures with PBEsol, and then, with r²SCAN, the best at each charge that the defect held. A relaxation stops, often at its first step in the second functional, once it is predicted to gain under 4 meV more in the first or 8 meV in the second, and that gain is counted. One that runs out of steps may have up to 50 meV left. The size correction (after Kumagai and Oba) uses a static permittivity of 5.2 to 5.7 by axis.", "Where V has a partly filled d or f shell, its levels are less sure, since r²SCAN misplaces such a shell.", "The remaining notes are on the crystal's structure and ground state.", "The gap of a halide in r²SCAN is typically 25 to 35% too narrow, by our tests."], "caution": "Some of these results are doubtful; see the notes after them.", "values": {"host_band_gap_eV": 8.92, "stable_charges": [2, 1, 0, -1], "transition_levels": [{"charges": "+2/+1", "above_valence_band_eV": 2.11, "below_conduction_band_eV": 6.82}, {"charges": "+1/0", "above_valence_band_eV": 4.04, "below_conduction_band_eV": 4.89}, {"charges": "0/-1", "above_valence_band_eV": 7.36, "below_conduction_band_eV": 1.57}], "formation_energy_with_fermi_level_at_valence_band_top_eV": {"+2": -6.08, "+1": -3.97, "0": 0.07, "-1": 7.42}, "formation_energy_with_fermi_level_in_mid_gap_eV": 0.07, "growth_for_these_energies": {"favours_the_defect": "most", "chemical_potentials_from_elements_at_0_K_eV": {"V": -1.52, "Ga": 0.0}, "in_equilibrium_with": ["solid GaF₃ from the Materials Project", "solid VF₃ from the Materials Project"]}, "unpaired_electrons": {"+2": 0, "+1": 1, "0": 2, "-1": 3}, "capture_of_a_carrier": {"charge_before": 1, "captures": "electron", "zero_phonon_line_eV": 4.89, "relaxation_energy_eV": 1.48, "mean_phonon_energy_meV": 83, "huang_rhys_factor": 17.9, "classical_barrier_to_nonradiative_capture_eV": 1.96, "emission_peak_if_radiative_eV": 3.41, "emission_width_at_300_K_eV": 0.86}}, "structure": {"cell": {"a": 4.903, "c": 12.792}, "sites": [["Ga", "3a", 0, 0, 0], ["Al", "3b", 0, 0, 0.5], ["F", "18f", 0.0082, 0.3986, 0.2481]], "relaxed_in": "r²SCAN", "starting_structure": "a calculated one from the Alexandria database"}, "ground_state": {"method": "r²SCAN", "program": "our DFT code", "energy_above_hull_meV_per_atom": 4, "magnetic_order": "none"}, "notes_on_the_results": {"notes": ["Aligned by the mean electrostatic potential, HSE06's valence-band top lies 1.15 eV below r²SCAN's, and its conduction-band bottom 0.36 eV above r²SCAN's, whose gap is 7.41 eV with the supercell's settings. Unless it is said below, a deep level stays put while those edges move, so its depth changes by that edge's shift.", "The formation energies and levels are from single points in our DFT code with r²SCAN, at the same k-point, on the structures that VASP relaxed: the perfect cell's and the defect's at charges of +2, +1, 0 and −1. The elements' energies are our DFT code's too, as the chemical potentials are. The structures, the spins, the orbitals that decide which states count and the relaxation that follows a capture are VASP's. So are r²SCAN's own gap and band edges above, and the energy by which the perfect crystal traps a carrier, which therefore compares only roughly with the energies here. Any other structure's energy is VASP's, plus the two codes' difference at the nearest of those charges.", "At a charge of +2, it has 6 F at 1.80 Å, where Ga had 6 F at 1.89 Å. At a charge of +1, with one unpaired electron and 96% of the atoms' spin on one V, it has 6 F at 1.84 to 1.87 Å, where Ga had 6 F at 1.89 Å. At a charge of 0, with two unpaired electrons and 98% of the atoms' spin on one V, it has 6 F at 1.94 Å, where Ga had 6 F at 1.89 Å. At a charge of −1, with three unpaired electrons and 98% of the atoms' spin on one V, it has 6 F at 2.04 Å, where Ga had 6 F at 1.89 Å.", "These energies put the crystal 4 meV per atom above its competing phases of other formulas, which is within the functional's error, so it is taken as level with them, which narrows the chemical potentials' range or fixes them.", "At a charge of +1 the defect can capture an electron from the conduction-band bottom, which frees 4.89 eV. The atoms then move, by 1.3 amu^½ Å in mass-weighted distance, and give 1.48 eV to phonons, so the emission peaks at 3.41 eV. Of that relaxation, 0.66 eV is the correction for the cell's size, mostly for the ions' polarisation beyond it. The motion and its forces are only those within the cell. By the forces that set off that motion, the phonons' mean energy is 83 meV, and so the Huang–Rhys factor is 18. That makes the band 0.82 eV wide at half its height in the cold, and 0.86 eV at 300 K. The two states' parabolas cross 2.0 eV up, which is the classical barrier to capture without light. Any error in HSE06's gap passes into these energies. Stiff modes rule the phonons' mean energy, so the Huang–Rhys factor is a lower bound. This isn't the light of a transition within V's own d or f shells, which wasn't calculated. The electron is taken from its band's edge, though by this method it first traps itself in this crystal, by 0.82 eV, which would lower the zero-phonon line by as much. In our tests in GaN, this method's emission peaks were 0.15 to 0.9 eV too low.", "F₂ is taken as no richer than at 1000 K and 1 bar, and all else is at 0 K. With the Fermi level less than 3.97 eV above the valence-band top, or less than 1.50 eV below the conduction-band bottom, its energy is below zero, so it would form until it had pushed the Fermi level back.", "Only the nearest neighbours are listed, so longer bonds may be left out. HSE06 often makes so wide a gap too narrow, by a few tenths of an eV or, in the widest, by over 2 eV, so levels may lie further from one edge or both than is given, and one just inside the true gap may be missed. The edges' error also passes into the formation energies of charged states, and of those with a shallow or localised carrier."]}, "run_times": {"this_property": ["Our DFT code, r²SCAN single point (8 atoms, 100 k-points): 5 s on 4 vCPUs (AMD EPYC).", "Our DFT code, HSE06 single point with band energies (8 atoms, 4×4×4 k-mesh, bands at 1 k-point): 15 s on 16 vCPUs (AMD EPYC).", "Our DFT code, r²SCAN single point with band energies (8 atoms, 6×6×6 k-mesh, bands at 4 k-points): 6 s on 4 vCPUs (AMD EPYC).", "Our DFT code, r²SCAN DFPT Γ-point phonons, permittivity and Born charges with their ground state (8 atoms, 100 k-points, further k-points of its own for the field's response): 11 s on 16 vCPUs (AMD EPYC).", "pydefect, finite-size charge corrections, 22 runs: 2 to 3 s each on 4 vCPUs (Intel Xeon), summing to 50 s.", "Our DFT code, r²SCAN single point, 5 runs (64 atoms, 1 k-point): from 11 s to 2.4 min (spin-polarised) on 4 vCPUs (Intel Xeon), summing to 4.7 min.", "Its runs, timed or not, include those on the perfect crystal, and any on an element, but not those behind its hull of competing phases."]}}